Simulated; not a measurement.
{"formula": "KEuPSe4", "space_group": "P2_1/m", "property": "the gap in a hybrid made for molecules, with unscreened exchange at long range", "method": {"name": "a long-range corrected hybrid, starting from the crystal as relaxed in r²SCAN+rVV10", "program": "our DFT code", "settings": {"hybrid": "CAM-B3LYP"}, "run_in": "CAM-B3LYP", "as_run": ["Our DFT code calculated the crystal as relaxed in r²SCAN+rVV10, with no atom moved and in its magnetic order, in CAM-B3LYP, which has 19% exact exchange at short range and 65% at long range, with parameters fitted to molecules."], "in_general": "CAM-B3LYP (Yanai et al., 2004) and LC-ωPBE (Vydrov and Scuseria, 2006) lack a crystal's screening. Spin–orbit coupling and zero-point motion are left out. Allowing for those, in our tests CAM-B3LYP's gaps were 1 to 3 eV too wide in semiconductors and main-group oxides, and LC-ωPBE's 4 to 5, reaching 5 and 7 with partly filled d shells. CAM-B3LYP was within about 1 eV in alkali halides and alkaline-earth fluorides. Our DFT code gives the levels and the moments. Our own scripts find the band edges, taking levels between the k-mesh's points from a like hybrid of shorter range.", "caveats": ["With divalent europium a hybrid's gap can depend on the code. In HSE06, on the same structures of 18 such crystals, VASP's gap was 6 to about 75% narrower than that of our DFT code, with a median of 13%. The difference was mostly about 0.2 eV, so it matters most in narrow gaps. Our DFT code is probably nearer to HSE06's own result, since its all-electron and PAW gaps agreed within 3% in three such crystals, though no independent code has confirmed that."]}, "notes": ["Our DFT code calculated the crystal as relaxed in r²SCAN+rVV10, with no atom moved and in its magnetic order, in CAM-B3LYP, which has 19% exact exchange at short range and 65% at long range, with parameters fitted to molecules."], "values": {"band_gap_by_CAM-B3LYP_in_eV": 4.62}, "structure": {"cell": {"a": 6.797, "b": 6.902, "c": 8.912, "beta": 107.77}, "sites": [["K", "2e", 0.2266, 0.25, 0.4308], ["Eu", "2e", 0.2715, 0.25, 0.9512], ["P", "2e", 0.702, 0.25, 0.8044], ["Se", "2e", 0.8787, 0.25, 0.0586], ["Se", "2e", 0.9021, 0.25, 0.6514], ["Se", "4f", 0.4938, 0.5042, 0.7583]], "relaxed_in": "r²SCAN+rVV10", "starting_structure": "a measured one from the Crystallography Open Database"}, "notes_on_the_results": {"notes": ["Band gap (CAM-B3LYP): 4.62 eV, indirect. The least direct gap is 4.68 eV. That is in the zone of the magnetic cell, which is twice as large as the crystal's primitive cell and folds its bands. r²SCAN+rVV10's own gap is 0.16 eV, and direct. With divalent europium this gap depends on the code: VASP's is usually narrower than our DFT code's.", "Moments in CAM-B3LYP: Eu 6.91 (6.83 before) μB, with a net moment of 0.00 μB per formula unit."]}, "run_times": {"this_calculation": ["Our DFT code, CAM-B3LYP single point (28 atoms, 9 k-points, spin-polarised): 8.5 min on 32 vCPUs (AMD EPYC).", "Our DFT code, double-range-separated hybrid single point with band energies (28 atoms, 9 k-points, bands at 9 k-points, spin-polarised): 18 min on 32 vCPUs (Intel Xeon).", "Together these used 14 vCPU-hours."]}}